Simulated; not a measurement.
{"formula": "BN", "space_group": "P6_3/mmc", "property": "a dopant's or impurity's charge states, levels and formation energy", "of": {"defect": "Na on B's site"}, "series": ["Guests on B's site in BN (P6_3/mmc)", "Na on B's site in different crystals"], "results": {"r²SCAN+rVV10": {"method": {"name": "r²SCAN+rVV10 supercell at one k-point, searched from several starting structures in PBEsol, with more supplied afterwards, corrected for its size, and set against HSE06's band edges, with the energies of the states that are stable or nearly so from a larger supercell of 200 atoms", "program": "VASP 6.6.1 for the supercells and the alignment of the band edges, and our DFT code for the host's permittivities, gap in HSE06 and competing phases, with our own scripts for the search, the relaxations and the size correction", "known_error": "As it's run here, against 16 measured levels of s and p elements on a site (12 in Si or Ge), this method was 0.09 eV off on average, or 7% of the gap (34% at worst), where guessing mid-gap is 31% off. That passed our mark. It gave no value for 2 more. The tests of the method as it's run here weren't blind: the calculation, and our rules for which values count, were refined after results on those cases had been seen, though nothing was fitted to them. Formation energies were checked only for 8 interstitial 3d metals in Si, and were 0.43 eV (16%) from measured ones on average, and mostly too low.", "formation_energies": "They are VASP's, all raised by 0.04 eV, which is our DFT code's difference from it on single points at a charge of 0, each with its own elements. That is because VASP's PAW files here are lighter."}, "values": {"host_band_gap_in_HSE06_eV": 5.51, "stable_charges": [1, 0, -1, -2], "transition_levels": [{"charges": "+1/0", "above_valence_band_eV": 0.46, "below_conduction_band_eV": 5.06}, {"charges": "0/-1", "above_valence_band_eV": 2.78, "below_conduction_band_eV": 2.73}, {"charges": "-1/-2", "above_valence_band_eV": 3.69, "below_conduction_band_eV": 1.83}], "formation_energy_with_fermi_level_at_valence_band_top_eV": {"+1": 5.47, "0": 5.93, "-1": 8.71, "-2": 12.4}, "formation_energy_with_fermi_level_in_mid_gap_eV": 5.93, "growth_for_these_energies": {"favours_the_defect": "most", "chemical_potentials_from_elements_at_0_K_eV": {"Na": -0.05, "B": -1.77}, "in_equilibrium_with": ["N₂ gas at 1000 K and 1 bar", "solid Na₃BN₂ from the Materials Project"]}, "unpaired_electrons": {"+1": 1, "0": 2, "-1": 1, "-2": 0}, "capture_of_a_carrier": {"charge_before": -1, "captures": "hole", "zero_phonon_line_eV": 2.78, "relaxation_energy_eV": 1.18, "mean_phonon_energy_meV": 58, "huang_rhys_factor": null, "classical_barrier_to_nonradiative_capture_eV": 0.54, "emission_peak_if_radiative_eV": 1.6, "emission_width_at_300_K_eV": 0.69}}, "bader_charges": {"method": "Bader's partition of r²SCAN+rVV10's density in our DFT code, on VASP's structures and spins, in units of e. They are usually much smaller than formal charges.", "by_the_cell's_charge": {"+1": {"guest": 0.86, "atom_that_it_replaces": 2.31, "nearest_neighbours": [{"element": "B", "count": 3, "mean_charge": 2.29, "in_the_perfect_crystal": 2.31}, {"element": "N", "count": 4, "mean_charge": -1.82, "in_the_perfect_crystal": -2.31}]}, "0": {"guest": 0.85, "atom_that_it_replaces": 2.31, "nearest_neighbours": [{"element": "B", "count": 3, "mean_charge": 2.29, "in_the_perfect_crystal": 2.31}, {"element": "N", "count": 4, "mean_charge": -1.96, "in_the_perfect_crystal": -2.31}]}, "−1": {"guest": 0.85, "atom_that_it_replaces": 2.31, "nearest_neighbours": [{"element": "B", "count": 3, "mean_charge": 2.29, "in_the_perfect_crystal": 2.31}, {"element": "N", "count": 4, "mean_charge": -2.12, "in_the_perfect_crystal": -2.31}]}, "−2": {"guest": 0.85, "atom_that_it_replaces": 2.31, "nearest_neighbours": [{"element": "B", "count": 2, "mean_charge": 2.28, "in_the_perfect_crystal": 2.31}, {"element": "N", "count": 4, "mean_charge": -2.28, "in_the_perfect_crystal": -2.31}]}}}, "second_code": {"method": "Our DFT code repeated the stable states in r²SCAN+rVV10 as single points on VASP's structures and spins, with its own PAW files and its own energies of the elements. It then searched each for a lower electronic state, with the spin free and the atoms held. The structures, the band edges, any change in a larger supercell and any hydrogen-like estimate are taken from the first calculation, so those aren't checked.", "levels_above_valence_band": {"(+1/0)": {"VASP_eV": 0.46, "dft_eV": 0.43, "difference_as_percent_of_the_gap": -0.4}, "(0/−1)": {"VASP_eV": 2.78, "dft_eV": 2.78, "difference_as_percent_of_the_gap": -0.1}, "(−1/−2)": {"VASP_eV": 3.69, "dft_eV": 3.67, "difference_as_percent_of_the_gap": -0.4}}, "formation_energy_from_the_elements_in_mid_gap": {"VASP_eV": 7.61, "dft_eV": 7.66, "difference_as_percent": 0.6}, "search_by_charge": {"+1": "It found no state more than 0.05 eV lower.", "0": "It found no state more than 0.05 eV lower.", "−1": "It found no state more than 0.05 eV lower.", "−2": "It found no state more than 0.05 eV lower."}}, "g0w0": {"method": "Our DFT code ran G₀W₀ from r²SCAN, without spin–orbit coupling, on the host's own cell, with a k-mesh of 6×6×2, and on the defect's closed shells, with the supercell's 96 sites and one k-point. A closed shell's quasiparticle gives the level with the atoms held, and our own code corrects that for the cell's size, taking its charge as a point. VASP's energy of the relaxation that follows is added where an electron leaves, and subtracted where one arrives. A level that takes several electrons at once is the mean of its steps. These levels weren't converged in the cell's size or checked against measurements, and a d or f level can depend strongly on the functional from which G₀W₀ starts.", "host's_gap_eV": 6.34, "levels": {"(−1/−2)": {"r²SCAN+rVV10's_level_as_percent_of_HSE06's_gap": 67, "G₀W₀'s_level_above_its_valence_band_eV": 3.95, "as_percent_of_its_gap": 62, "steps": [{"from_charge": -2, "to_charge": -1, "G₀W₀'s_level_with_the_atoms_held_eV": 2.87, "r²SCAN+rVV10's_relaxation_energy_eV": 1.06, "change_in_a_larger_supercell_eV": 0.02}]}}}}, "HSE06": {"method": {"name": "HSE06 supercell at one k-point, with the atoms relaxed from where r²SCAN+rVV10 left them after a search in PBEsol, and from the structures that were supplied afterwards, and corrected for its size, with r²SCAN+rVV10's changes of energy in a larger supercell of 200 atoms", "program": "Our DFT code, after the semilocal runs in VASP 6.6.1, with our own scripts for the search, the relaxations and the size correction", "known_error": "As it's run here, against 18 measured levels of s and p elements on a site (13 in Si or Ge), this method was 0.08 eV off on average, or 9% of the gap (36% at worst), and mostly too high, where guessing mid-gap is 32% off. That passed our mark. The tests of the method as it's run here weren't blind: the calculation, and our rules for which values count, were refined after results on those cases had been seen, though nothing was fitted to them."}, "values": {"host_band_gap_eV": 5.51, "stable_charges": [1, 0, -1, -2], "transition_levels": [{"charges": "+1/0", "above_valence_band_eV": 0.39, "below_conduction_band_eV": 5.13}, {"charges": "0/-1", "above_valence_band_eV": 2.66, "below_conduction_band_eV": 2.85}, {"charges": "-1/-2", "above_valence_band_eV": 3.43, "below_conduction_band_eV": 2.09}], "capture_of_a_carrier": {"charge_before": 0, "captures": "electron", "zero_phonon_line_eV": 2.85, "relaxation_energy_eV": 0.67, "mean_phonon_energy_meV": null, "huang_rhys_factor": null, "classical_barrier_to_nonradiative_capture_eV": null, "emission_peak_if_radiative_eV": 2.18, "emission_width_at_300_K_eV": null}}}, "DD-RSH-CAM": {"method": {"name": "DD-RSH-CAM supercell at one k-point, with the atoms relaxed from where r²SCAN+rVV10 left them after a search in PBEsol, and from the structures that were supplied afterwards, and corrected for its size, with r²SCAN+rVV10's changes of energy in a larger supercell of 200 atoms", "program": "Our DFT code, after the semilocal runs in VASP 6.6.1, with our own scripts for the search, the relaxations and the size correction", "known_error": "As it's run here, against 16 measured levels of s and p elements on a site (13 in Si or Ge), this method was 0.10 eV off on average, or 10% of the gap (42% at worst), and mostly too high, where guessing mid-gap is 31% off. That passed our mark. It gave no value for 2 more. The tests of the method as it's run here weren't blind: the calculation, and our rules for which values count, were refined after results on those cases had been seen, though nothing was fitted to them."}, "values": {"host_band_gap_eV": 6.73, "stable_charges": [1, 0, -1, -2], "transition_levels": [{"charges": "+1/0", "above_valence_band_eV": 1.32, "below_conduction_band_eV": 5.41}, {"charges": "0/-1", "above_valence_band_eV": 3.54, "below_conduction_band_eV": 3.19}, {"charges": "-1/-2", "above_valence_band_eV": 4.14, "below_conduction_band_eV": 2.59}], "capture_of_a_carrier": {"charge_before": -1, "captures": "hole", "zero_phonon_line_eV": 3.54, "relaxation_energy_eV": 1.35, "mean_phonon_energy_meV": 71, "huang_rhys_factor": null, "classical_barrier_to_nonradiative_capture_eV": 0.89, "emission_peak_if_radiative_eV": 2.19, "emission_width_at_300_K_eV": 0.78}}}}, "agreement": "The functionals r²SCAN+rVV10, HSE06 and DD-RSH-CAM agree that this defect can turn positive (a donor level) or negative (an acceptor level), and that it is stable at a charge of +1, 0, −1 and −2. A level counts here however deep it is, and needn't dope the crystal. Of the levels that can be compared, (+1/0) differs most: r²SCAN+rVV10, HSE06 and DD-RSH-CAM put it 8%, 7% and 20% of the way up their gaps, and differ by 13% of the gap. These results aren't independent: they share the structures that were supplied, the hybrids otherwise start from r²SCAN+rVV10's structures and spins, or from each other's, and try no other charge, and r²SCAN+rVV10 takes HSE06's band edges.", "formation_energy_from_the_elements_in_mid_gap": {"about": "The guest comes from its element at 0 K, and any atom that it replaces returns to its own, so no compound limits their chemical potentials. The Fermi level is in the middle of HSE06's gap, and each method has its own lowest charge there. The elements have r²SCAN's structures and magnetic orders in each method, but for weak moments and moves worth under 0.05 eV, and any change that r²SCAN found in a larger supercell is added in each. Unless it's noted otherwise, the r²SCAN and rev-vdW-DF2 values are VASP's, shifted by our DFT code's difference from it on single points in r²SCAN. The HSE06 value comes from the same code and supercells as its levels, with no dispersion forces. The rev-vdW-DF2 value comes from single points in VASP on r²SCAN's structures and spins, at each charge within 0.5 eV of the lowest in r²SCAN. HSE06's and rev-vdW-DF2's formation energies haven't been checked against measurements. The charge in mid-gap is 0 in r²SCAN+rVV10, −1 in HSE06, −1 in rev-vdW-DF2.", "r²SCAN+rVV10": {"program": "VASP, shifted towards our DFT code", "charge": 0, "energy_eV": 7.66}, "HSE06": {"program": "our DFT code", "charge": -1, "energy_eV": 8.23, "by_charge_with_fermi_level_at_valence_band_top_eV": {"+1": 7.94, "0": 8.33, "−1": 10.99, "−2": 14.42}}, "rev-vdW-DF2": {"program": "VASP, shifted towards our DFT code", "charge": -1, "energy_eV": 7.43}, "agreement": {"on_the_sign": "they agree", "spread_eV": 0.8, "spread_as_percent_of_the_mean_size": 10}}, "explaining_quantities": {"about": "These are for the first supercell, and the charges that came out stable, except those whose energy is only an estimate. Each functional relaxes from the last one's structure, and stops once it's predicted to gain under 8 meV more (16 in r²SCAN, after its first step), so distances may be a few hundredths of an Å off its own minimum, or still the last one's. One k-point can split bonds that should be equal, by as much as 6% for a soft centre in a narrow gap, and so a splitting of that size doesn't show a real distortion. A guest's move off its site may be false too. Orbitals are Kohn–Sham ones at the supercell's one k-point, which misses the band edges, and count from that functional's own valence-band top with no correction for the cell's charge, so they aren't transition levels. The nearest atoms needn't all be bonded.", "host_band_edges_on_r²SCAN+rVV10's_structure_with_the_mean_potentials_aligned": {"r²SCAN+rVV10": {"valence_band_top_eV": 0.0, "conduction_band_bottom_eV": 4.76}, "HSE06": {"valence_band_top_eV": -0.55, "conduction_band_bottom_eV": 4.96}}, "host_static_permittivity_in_r²SCAN_principal_values": [3.2, 6.3, 6.3], "r²SCAN+rVV10": {"moments_and_shares": "within VASP's atomic spheres", "nearest_atoms_of_the_replaced_atom_Å": {"N": [1.44, 1.44, 1.44]}, "by_charge": {"+1": {"nearest_atoms_Å": {"N": [2.25, 2.26, 2.26, 2.27], "B": [2.6, 2.61, 2.63]}, "guest_off_its_site_Å": 1.41, "largest_move_of_a_host_atom_Å": 0.4, "the_cell's_moment_μB": 1, "moment_on_the_guest_μB": 0.0, "highest_filled_orbital": {"eV": -0.09, "percent_on_the_guest": 0}, "lowest_empty_orbital": {"eV": 0.69, "percent_on_the_guest": 0}}, "0": {"no_atom_moved_in_this_functional": true, "nearest_atoms_Å": {"N": [2.23, 2.23, 2.23, 2.28], "B": [2.63, 2.66, 2.67]}, "guest_off_its_site_Å": 1.32, "largest_move_of_a_host_atom_Å": 0.34, "the_cell's_moment_μB": 2, "moment_on_the_guest_μB": 0.0, "highest_filled_orbital": {"eV": 0.11, "percent_on_the_guest": 0}, "lowest_empty_orbital": {"eV": 1.91, "percent_on_the_guest": 0}}, "-1": {"nearest_atoms_Å": {"N": [2.24, 2.24, 2.38, 2.4], "B": [2.51, 2.59, 2.64]}, "guest_off_its_site_Å": 1.23, "largest_move_of_a_host_atom_Å": 1.05, "the_cell's_moment_μB": 1, "moment_on_the_guest_μB": 0.0, "highest_filled_orbital": {"eV": 1.02, "percent_on_the_guest": 0}, "lowest_empty_orbital": {"eV": 2.13, "percent_on_the_guest": 0}}, "-2": {"nearest_atoms_Å": {"N": [2.16, 2.36, 2.37, 2.46, 2.66], "B": [2.54, 2.54]}, "guest_off_its_site_Å": 1.02, "largest_move_of_a_host_atom_Å": 0.98, "the_cell's_moment_μB": 0, "highest_filled_orbital": {"eV": 1.56, "percent_on_the_guest": 1}, "lowest_empty_orbital": {"eV": 5.08, "percent_on_the_guest": 1}}}}, "HSE06": {"moments_and_shares": "Hirshfeld's and Voronoi's, in our DFT code", "nearest_atoms_of_the_replaced_atom_Å": {"N": [1.44, 1.44, 1.44]}, "by_charge": {"+1": {"nearest_atoms_Å": {"N": [2.24, 2.25, 2.25, 2.26], "B": [2.6, 2.61, 2.62]}, "guest_off_its_site_Å": 1.38, "largest_move_of_a_host_atom_Å": 0.36, "the_cell's_moment_μB": 1, "moment_on_the_guest_μB": 0.01, "highest_filled_orbital": {"eV": -0.1, "percent_on_the_guest": 0}, "lowest_empty_orbital": {"eV": 1.57, "percent_on_the_guest": 2}}, "0": {"nearest_atoms_Å": {"N": [2.23, 2.23, 2.24, 2.27], "B": [2.62, 2.64, 2.65]}, "guest_off_its_site_Å": 1.33, "largest_move_of_a_host_atom_Å": 0.33, "the_cell's_moment_μB": 2, "moment_on_the_guest_μB": 0.02, "highest_filled_orbital": {"eV": 0.14, "percent_on_the_guest": 1}, "lowest_empty_orbital": {"eV": 2.82, "percent_on_the_guest": 1}}, "-1": {"nearest_atoms_Å": {"N": [2.22, 2.22, 2.38, 2.4], "B": [2.52, 2.6, 2.64]}, "guest_off_its_site_Å": 1.21, "largest_move_of_a_host_atom_Å": 1.05, "the_cell's_moment_μB": 1, "moment_on_the_guest_μB": 0.01, "highest_filled_orbital": {"eV": 1.06, "percent_on_the_guest": 1}, "lowest_empty_orbital": {"eV": 2.95, "percent_on_the_guest": 2}}, "-2": {"nearest_atoms_Å": {"N": [2.13, 2.35, 2.35, 2.48], "B": [2.56, 2.56]}, "guest_off_its_site_Å": 0.97, "largest_move_of_a_host_atom_Å": 0.98, "the_cell's_moment_μB": 0, "highest_filled_orbital": {"eV": 1.39, "percent_on_the_guest": 2}, "lowest_empty_orbital": {"eV": 5.84, "percent_on_the_guest": 2}}}}, "DD-RSH-CAM": {"moments_and_shares": "Hirshfeld's and Voronoi's, in our DFT code", "nearest_atoms_of_the_replaced_atom_Å": {"N": [1.44, 1.44, 1.44]}, "by_charge": {"+1": {"nearest_atoms_Å": {"N": [2.22, 2.24, 2.24, 2.24], "B": [2.59, 2.61, 2.62]}, "guest_off_its_site_Å": 1.37, "largest_move_of_a_host_atom_Å": 0.33, "the_cell's_moment_μB": 1, "moment_on_the_guest_μB": 0.01, "highest_filled_orbital": {"eV": -0.12, "percent_on_the_guest": 0}, "lowest_empty_orbital": {"eV": 3.11, "percent_on_the_guest": 2}}, "0": {"nearest_atoms_Å": {"N": [2.2, 2.21, 2.21, 2.24], "B": [2.61, 2.64, 2.65]}, "guest_off_its_site_Å": 1.31, "largest_move_of_a_host_atom_Å": 0.3, "the_cell's_moment_μB": 2, "moment_on_the_guest_μB": 0.01, "highest_filled_orbital": {"eV": 0.43, "percent_on_the_guest": 2}, "lowest_empty_orbital": {"eV": 4.3, "percent_on_the_guest": 2}}, "-1": {"nearest_atoms_Å": {"N": [2.18, 2.25, 2.34, 2.38], "B": [2.52, 2.6, 2.64]}, "guest_off_its_site_Å": 1.19, "largest_move_of_a_host_atom_Å": 1.02, "the_cell's_moment_μB": 1, "moment_on_the_guest_μB": 0.01, "highest_filled_orbital": {"eV": 1.21, "percent_on_the_guest": 1}, "lowest_empty_orbital": {"eV": 4.44, "percent_on_the_guest": 2}}, "-2": {"nearest_atoms_Å": {"N": [2.13, 2.32, 2.32, 2.47], "B": [2.56, 2.56]}, "guest_off_its_site_Å": 0.94, "largest_move_of_a_host_atom_Å": 0.96, "the_cell's_moment_μB": 0, "highest_filled_orbital": {"eV": 1.31, "percent_on_the_guest": 1}, "lowest_empty_orbital": {"eV": 7.08, "percent_on_the_guest": 2}}}}}, "structure": {"host": {"relaxed_in": "r²SCAN+rVV10", "relaxed_by": "our DFT code", "cell": {"a": 2.501, "c": 6.529}, "sites": [["B", "2c", "1/3", "2/3", 0.25], ["N", "2d", "1/3", "2/3", 0.75]], "starting_structure": "a measured one from the Crystallography Open Database"}, "defect_in_r²SCAN+rVV10": {"supercell_vectors_Å": [[3.751, -6.497, 6.529], [-7.502, 0.0, 6.529], [-5.001, -8.662, 0.0]], "the_16_nearest_atoms_from_the_guest_by_charge_Å": {"+1": [["N", 1.41, -0.83, -1.55], ["N", 0.03, -0.02, 2.26], ["N", 0.01, 1.59, -1.6], ["N", -1.35, -0.81, -1.64], ["B", -1.23, -0.75, 2.16], ["B", 0.03, 1.44, 2.17], ["B", 1.29, -0.75, 2.16], ["B", -2.5, 0.02, -1.63], ["B", -1.27, 2.18, -1.61], ["B", 1.31, 2.16, -1.63], ["B", -1.21, -2.22, -1.65], ["B", 2.56, -0.01, -1.6], ["B", 1.29, -2.24, -1.61], ["N", -2.47, -0.02, 2.01], ["N", -1.22, 2.15, 2.02], ["N", -1.22, -2.18, 2.03]], "0": [["N", -1.29, -0.77, -1.64], ["N", 0.05, 1.55, -1.6], ["N", 1.39, -0.77, -1.57], ["N", 0.05, 0.0, 2.28], ["B", -1.21, -0.72, 2.22], ["B", 0.05, 1.46, 2.22], ["B", 1.31, -0.73, 2.21], ["B", -2.46, 0.01, -1.53], ["B", -1.21, 2.17, -1.51], ["B", -1.2, -2.17, -1.54], ["B", 1.3, -2.17, -1.5], ["B", 1.31, 2.17, -1.52], ["B", 2.55, 0.01, -1.49], ["N", -2.47, 1.46, -1.47], ["N", -2.45, 0.0, 2.09], ["N", -1.2, -2.16, 2.1]], "-1": [["N", 1.81, -0.38, -1.25], ["N", 0.51, 1.84, -1.18], ["N", -1.0, -0.51, -2.1], ["N", 0.48, 0.33, 2.33], ["B", -0.79, -0.39, 2.35], ["B", -0.85, -1.85, -1.6], ["B", -2.09, 0.28, -1.59], ["B", 1.71, -1.79, -1.31], ["B", -0.76, 2.45, -1.27], ["B", 1.74, -0.39, 2.29], ["N", 0.45, -2.52, -1.38], ["B", 0.48, 1.79, 2.28], ["N", -0.78, -1.83, 2.24], ["N", -2.03, 1.73, -1.37], ["N", -2.02, 0.33, 2.25], ["B", 2.99, 0.35, -1.16]], "-2": [["N", -1.74, -1.0, 0.8], ["N", 1.02, -1.12, 1.82], ["N", -0.46, 1.43, 1.83], ["N", -0.44, -0.25, -2.41], ["B", 0.78, 1.98, 1.39], ["B", 2.11, -0.31, 1.38], ["N", 2.04, 1.17, 1.24], ["B", -0.45, 1.2, -2.43], ["B", 0.82, -0.98, -2.44], ["B", 0.85, -2.44, 1.27], ["B", -1.69, 1.96, 1.27], ["B", -1.7, -2.37, 0.94], ["B", -2.91, -0.29, 0.95], ["B", -1.7, -0.98, -2.37], ["N", 2.06, -0.25, -2.38], ["N", 0.81, 1.91, -2.38]]}}}, "notes": {"on all the methods": ["Charges from +2 to −2 were calculated, in a supercell of 96 atoms whose images lie 9.9 Å apart. There, at one mean-value k-point, away from Γ, VASP relaxed 55 defect structures with PBEsol, and then, with r²SCAN+rVV10, the best at each charge that the defect held. A relaxation stops, often at its first step in the second functional, once it is predicted to gain under 4 meV more in the first or 8 meV in the second (16 after its first step), and that gain is counted. One that runs out of steps may have up to 50 meV left. The size correction (after Kumagai and Oba) uses a static permittivity of 3.2 to 6.3 by axis. Of the structures in PBEsol, 32 began from random distortions, at charges of +1, 0, −1 and −2. Where PBEsol left other forms near the best there, the lowest few were relaxed in r²SCAN+rVV10 too. Last, three in PBEsol began from the best structure of a nearby charge. That stage found no clearly lower state that is counted. Since the first supercell's size can decide between close structures, one more of them, at a charge of −2, was relaxed in r²SCAN+rVV10 in a larger one too. No clearly lower state came of that. After all that, one more structure was supplied, since other runs of ours suggested a lower state or a further stable charge. At +1 there was one that we had relaxed from a starting structure with opposed moments. That one was relaxed in r²SCAN+rVV10 in the first supercell and, if it was sound there, in the larger one, which decides. That lowered r²SCAN+rVV10's own state by 0.56 eV at +1. No such find was supplied at other charges, whose changes in the larger supercell stay as they were.", "Each layer's mean position in its plane was held, since in a supercell one defect can make whole layers slide, as it couldn't in a large crystal.", "Only the nearest neighbours are listed, so longer bonds may be left out.", "Every value leaves out spin–orbit coupling, which in r²SCAN+rVV10 hardly changes the host's gap.", "The host was relaxed with its symmetry kept. On a coarser k-mesh that both codes took, VASP's gap with the supercell's PAW files differs from our DFT code's in HSE06 by −0.008 eV (−0.1%), and in DD-RSH-CAM by −0.008 eV (−0.1%).", "DD-RSH-CAM's share of exact exchange comes from the electronic permittivity in r²SCAN, and wasn't made self-consistent. Fitted to the screening in the random-phase approximation on r²SCAN's bands, its inverse range is 1.42 Å⁻¹.", "The search can still miss a lower structure. In 91 settled defects of a random sample, twelve further random starting structures at each charge that they held lowered the least energy at some Fermi level by over 0.1 eV in 11, in r²SCAN's first supercell. The median of those falls was 0.4 eV (17% of the gap), and the largest 1.9 eV. Counting unstable charges too, 27 of 424 states fell by over 0.1 eV. This record's values include no such further random structures.", "To scale any error here, 0.1 eV is 1.8% of this crystal's gap in HSE06. The tests and other runs of ours that the methods' notes cite mostly used earlier builds of the programs."], "on r²SCAN+rVV10": ["Aligned by the mean electrostatic potential, HSE06's valence-band top lies 0.55 eV below r²SCAN+rVV10's, and its conduction-band bottom 0.21 eV above r²SCAN+rVV10's, whose gap is 4.76 eV with the supercell's settings. Unless it is said below, a deep level stays put while those edges move, so its depth changes by that edge's shift.", "With r²SCAN+rVV10, VASP also relaxed the states that are stable or nearly so in a larger supercell, of 200 atoms whose images lie 12.5 Å apart, and corrected them likewise. That changed their energies by −0.07 eV at +1, −0.01 eV at 0, +0.07 eV at −1, +0.05 eV at −1 with the hole trapped and +0.09 eV at −2. The results include those changes, while the structures and the relaxation that follows a capture are the first cell's. Any other charge takes the change of the nearest one that was repeated without a trapped carrier. Counting from the valence-band top, the first cell alone gave (+1/0) at 0.40 eV; (0/−1) at 2.71 eV; (−1/−2) at 3.67 eV.", "At a charge of −2, it has 4 N at 2.16 to 2.46 Å and 2 B at 2.54 Å, where B had 3 N at 1.44 Å and 2 B at 2.50 Å, and lies 1.0 Å off the site, and 2 N atoms have moved 1.0 Å off their sites. At a charge of −1, with one unpaired electron and 80% of the atoms' spin on two N, it has 4 N at 2.24 to 2.40 Å and 3 B at 2.51 to 2.64 Å, where B had 3 N at 1.44 Å and 2 B at 2.50 Å, and lies 1.2 Å off the site, and one N atom has moved 1.1 Å off its site. At a charge of 0, with two unpaired electrons and 82% of the atoms' spin on three N, it has 4 N at 2.23 to 2.28 Å and 3 B at 2.63 to 2.67 Å, where B had 3 N at 1.44 Å, and lies 1.3 Å off the site. At a charge of +1, with one unpaired electron and 80% of the atoms' spin on three N, it has 4 N at 2.26 Å and 3 B at 2.60 to 2.63 Å, where B had 3 N at 1.44 Å, and lies 1.4 Å off the site.", "At a charge of −1 the defect can capture a hole from the valence-band top, which frees 2.78 eV. The atoms then move, by 5.5 amu^½ Å in mass-weighted distance, and give 1.18 eV to phonons, so the emission peaks at 1.60 eV. Of that relaxation, 0.12 eV is the correction for the cell's size, mostly for the ions' polarisation beyond it. The motion and its forces are only those within the cell. By the forces that set off that motion, the phonons' mean energy is 58 meV. That makes the band 0.62 eV wide at half its height in the cold, and 0.69 eV at 300 K. The two states' parabolas cross 0.54 eV up, which is the classical barrier to capture without light. Any error in HSE06's gap passes into these energies. Stiff modes rule the phonons' mean energy, and far softer ones the atoms' motion, so that Huang–Rhys factor can't be trusted. In our tests of an earlier version of this method in GaN, emission peaks were 0.15 to 0.9 eV too low, or 4 to 26% of its gap.", "With the Fermi level at the valence-band top, the formation energy is 7.78 eV at a charge of +2. By these runs that charge is never stable, and in a larger cell the defect may not keep it.", "N₂ is taken as no richer than at 1000 K and 1 bar, and all else is at 0 K.", "The supercell's shape and volume were held, and the strain around this Na reaches its images, so the formation energies may be too high or too low.", "The level (+1/0) lies inside r²SCAN's own valence band, and would leave the gap if it moved with that edge to HSE06's. HSE06 often makes so wide a gap too narrow, by a few tenths of an eV or, in the widest, by over 2 eV, so levels may lie further from one edge or both than is given, and one just inside the true gap may be missed. The edges' error also passes into the formation energies of charged states, and of those with a shallow or localised carrier.", "The chemical potentials rest on energies at 0 K in r²SCAN+rVV10, by our DFT code, of the elements, the host and any competing phases, each relaxed within its symmetry and searched for lower magnetic states in small cells. Those phases were picked from lists of known and predicted crystals by earlier calculations and learned potentials' estimates, so one may have been missed. Unmeasured cells that seem to be only the host with a little of the guest weren't counted."], "on HSE06": ["Our DFT code then relaxed the perfect cell and seven of the defect's structures in HSE06, on the same lattice but without dispersion forces. The perfect cell's atoms hardly moved. The valence-band top is the perfect cell's highest level, moved by HSE06's step from its k-point to the true top, and the gap of 5.5 eV is HSE06's by our DFT code.", "At each structure's end our DFT code searched for a lower electronic state, with the net spin free. The atoms were held in that search, so it can miss a state that is lower only once they have moved. At a charge of +2 it found a state 1.35 eV lower, with a net moment of 0.0 μB, which isn't counted, since the host's atoms take moments in it. At a charge of +1 the state that counts is that search's, with one unpaired electron, and lies 0.18 eV below the state with three unpaired electrons from which the search began, which is part of its gain on relaxing.", "Last, this hybrid relaxed the defect straight from each supplied structure. At +1 that gave no clearly lower state that is counted.", "With r²SCAN+rVV10, VASP also relaxed the states that are stable or nearly so in a larger supercell, of 200 atoms whose images lie 12.5 Å apart, and corrected them likewise. That changed their energies by −0.07 eV at +1, −0.01 eV at 0, +0.07 eV at −1 and +0.09 eV at −2. HSE06 wasn't run in that cell, and its energies at those charges are given the same changes. Any other charge takes the change of the nearest one that was repeated without a trapped carrier. Where its own hole is spread and not trapped, that state takes the change of the one without it.", "As the Fermi level rises through the gap, the defect's charge goes from +1 to 0, then −1, then −2. (+1/0) lies 0.39 eV above the valence-band top and 5.13 eV below the conduction-band bottom. (0/−1) lies 2.66 eV above the valence-band top and 2.85 eV below the conduction-band bottom. (−1/−2) lies 3.43 eV above the valence-band top and 2.09 eV below the conduction-band bottom.", "Counting from the valence-band top, the study from r²SCAN+rVV10's energies, in the same gap, has (+1/0) at 0.46 eV; (0/−1) at 2.78 eV; (−1/−2) at 3.69 eV.", "At a charge of −2, it has 4 N at 2.13 to 2.48 Å and 2 B at 2.56 Å, where B had 3 N at 1.44 Å and 2 B at 2.50 Å, and lies 1.0 Å off the site, and 2 N atoms have moved 1.0 Å off their sites. At a charge of −1, with one unpaired electron and 79% of the atoms' spin on two N, it has 4 N at 2.22 to 2.40 Å and 3 B at 2.52 to 2.64 Å, where B had 3 N at 1.44 Å and 2 B at 2.50 Å, and lies 1.2 Å off the site, and one N atom has moved 1.1 Å off its site. At a charge of 0, with two unpaired electrons and 78% of the atoms' spin on three N, it has 4 N at 2.23 to 2.27 Å and 3 B at 2.62 to 2.65 Å, where B had 3 N at 1.44 Å, and lies 1.3 Å off the site. At a charge of +1, with one unpaired electron and 77% of the atoms' spin on three N, it has 4 N at 2.25 Å and 3 B at 2.61 Å, where B had 3 N at 1.44 Å, and lies 1.4 Å off the site.", "The defect's own relaxation in HSE06 gained 0.07 eV at +2, 0.42 eV at +1, 0.02 eV at 0, 0.02 eV at −1 and 0.03 eV at −2.", "At a charge of 0 the defect can capture an electron from the conduction-band bottom, which frees 2.85 eV. The atoms then move, by 5.5 amu^½ Å in mass-weighted distance, and give 0.67 eV to phonons, so the emission peaks at 2.18 eV. Of that relaxation, 0.20 eV is the correction for the cell's size, mostly for the ions' polarisation beyond it. The motion and its forces are only those within the cell. Any error in HSE06's gap passes into these energies. So this capture's relaxation probably includes a step from one well to another, which one pair of parabolas doesn't describe, and no phonon energy, Huang–Rhys factor, barrier or width is given. This hybrid's light, as it's calculated here, wasn't checked against measurement.", "HSE06 often makes so wide a gap too narrow, by a few tenths of an eV or, in the widest, by over 2 eV, so levels may lie further from one edge or both than is given, and one just inside the true gap may be missed.", "The search can miss holes that are trapped on separate anions, and the hybrid was given a further start for them only where its notes say so, on one choice of atoms. So a state with several holes may lie lower than any here, by some tenths of an eV or more, which would move or add levels on the valence band's side."], "on DD-RSH-CAM": ["Our DFT code then relaxed the perfect cell and seven of the defect's structures in DD-RSH-CAM, on the same lattice but without dispersion forces. The perfect cell's atoms hardly moved. The valence-band top is the perfect cell's highest level, moved by DD-RSH-CAM's step from its k-point to the true top, and the gap of 6.7 eV is DD-RSH-CAM's by our DFT code. DD-RSH-CAM's share of exact exchange falls from 100% at short range to 26% at long range, which is the inverse of the crystal's electronic permittivity, and is half way between at 0.3 Å.", "At each structure's end our DFT code searched for a lower electronic state, with the net spin free. The atoms were held in that search, so it can miss a state that is lower only once they have moved. At a charge of +2 it found a state 1.98 eV lower, with a net moment of 0.0 μB, which isn't counted, since the host's atoms take moments in it. At a charge of +1 the state that counts is that search's, with one unpaired electron, and lies 0.15 eV below the state with three unpaired electrons from which the search began, which is part of its gain on relaxing.", "Last, this hybrid relaxed the defect straight from each supplied structure. At +1 that gave no clearly lower state that is counted.", "With r²SCAN+rVV10, VASP also relaxed the states that are stable or nearly so in a larger supercell, of 200 atoms whose images lie 12.5 Å apart, and corrected them likewise. That changed their energies by −0.07 eV at +1, −0.01 eV at 0, +0.07 eV at −1 and +0.09 eV at −2. DD-RSH-CAM wasn't run in that cell, and its energies at those charges are given the same changes. Any other charge takes the change of the nearest one that was repeated without a trapped carrier. Where its own hole is spread and not trapped, that state takes the change of the one without it.", "As the Fermi level rises through the gap, the defect's charge goes from +1 to 0, then −1, then −2. (+1/0) lies 1.32 eV above the valence-band top and 5.41 eV below the conduction-band bottom. (0/−1) lies 3.54 eV above the valence-band top and 3.19 eV below the conduction-band bottom. (−1/−2) lies 4.14 eV above the valence-band top and 2.59 eV below the conduction-band bottom.", "Counting from the valence-band top, the study from r²SCAN+rVV10's energies, in HSE06's gap of 5.5 eV, has (+1/0) at 0.46 eV; (0/−1) at 2.78 eV; (−1/−2) at 3.69 eV. That puts (+1/0) 5.06 eV, (0/−1) 2.73 eV and (−1/−2) 1.83 eV below HSE06's conduction-band bottom.", "At a charge of −2, it has 4 N at 2.13 to 2.47 Å and 2 B at 2.56 Å, where B had 3 N at 1.44 Å and 2 B at 2.50 Å, and lies 0.9 Å off the site, and 2 N atoms have moved 1.0 Å off their sites. At a charge of −1, with one unpaired electron and 64% of the atoms' spin on one N, it has 4 N at 2.18 to 2.38 Å and 3 B at 2.52 to 2.64 Å, where B had 3 N at 1.44 Å and 2 B at 2.50 Å, and lies 1.2 Å off the site, and one N atom has moved 1.0 Å off its site. At a charge of 0, with two unpaired electrons and 81% of the atoms' spin on three N, it has 4 N at 2.20 to 2.24 Å and 3 B at 2.61 to 2.65 Å, where B had 3 N at 1.44 Å, and lies 1.3 Å off the site. At a charge of +1, with one unpaired electron and 79% of the atoms' spin on three N, it has 4 N at 2.23 Å and 3 B at 2.59 to 2.62 Å, where B had 3 N at 1.44 Å, and lies 1.4 Å off the site.", "The defect's own relaxation in DD-RSH-CAM gained 0.25 eV at +2, 0.61 eV at +1, 0.04 eV at 0, 0.08 eV at −1 and 0.08 eV at −2.", "At a charge of −1 the defect can capture a hole from the valence-band top, which frees 3.54 eV. The atoms then move, by 5.4 amu^½ Å in mass-weighted distance, and give 1.35 eV to phonons, so the emission peaks at 2.19 eV. Of that relaxation, 0.13 eV is the correction for the cell's size, mostly for the ions' polarisation beyond it. The motion and its forces are only those within the cell. By the forces that set off that motion, the phonons' mean energy is 71 meV. That makes the band 0.73 eV wide at half its height in the cold, and 0.78 eV at 300 K. The two states' parabolas cross 0.89 eV up, which is the classical barrier to capture without light. Any error in DD-RSH-CAM's gap passes into these energies. Stiff modes rule the phonons' mean energy, and far softer ones the atoms' motion, so that Huang–Rhys factor can't be trusted. This hybrid's light, as it's calculated here, wasn't checked against measurement.", "The search can miss holes that are trapped on separate anions, and the hybrid was given a further start for them only where its notes say so, on one choice of atoms. So a state with several holes may lie lower than any here, by some tenths of an eV or more, which would move or add levels on the valence band's side."]}, "run_times": ["HSE06 single point, with a search for lower states, in our DFT code (96 atoms): 127 s on 8 vCPUs (AMD EPYC).", "HSE06 relaxation, with a search for lower states, in our DFT code, 2 runs (96 atoms): 59 to 553 s each on 8 vCPUs (AMD EPYC).", "HSE06 band edges of the host in our DFT code (4 atoms): 4 s on 16 vCPUs (AMD EPYC).", "HSE06 relaxation, with a search for lower states, in our DFT code, 6 runs (96 atoms): 12 to 44 s each on one H200.", "DD-RSH-CAM single point, with a search for lower states, in our DFT code (96 atoms): 214 s on 8 vCPUs (AMD EPYC).", "DD-RSH-CAM relaxation, with a search for lower states, in our DFT code, 2 runs (96 atoms): 92 to 852 s each on 8 vCPUs (AMD EPYC).", "DD-RSH-CAM band edges of the host in our DFT code (4 atoms): 5 s on 16 vCPUs (AMD EPYC).", "DD-RSH-CAM relaxation, with a search for lower states, in our DFT code, 6 runs (96 atoms): 20 to 53 s each on one H200.", "HSE06 single point, with a search for lower states, in our DFT code (96 atoms): 14 s on one H200.", "DD-RSH-CAM single point, with a search for lower states, in our DFT code (96 atoms): 23 s on one H200.", "HSE06 single point of a reference in our DFT code, 2 runs (1 to 12 atoms): 16 to 19 s each on 8 vCPUs (AMD EPYC).", "r²SCAN+rVV10 single point, with a search for lower states, in our DFT code, 5 runs (96 atoms): 47 to 140 s each on 8 vCPUs (AMD EPYC).", "r²SCAN+rVV10 single point of a reference in our DFT code, 2 runs (1 to 12 atoms): 4 to 7 s each on 8 vCPUs (AMD EPYC).", "G₀W₀ of the host in our DFT code (4 atoms): 4 s on 32 vCPUs (AMD EPYC).", "G₀W₀ of a doped supercell in our DFT code (96 atoms): 38 s on 16 vCPUs (Intel Xeon)."]}